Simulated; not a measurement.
{"formula": "CuAlS2", "space_group": "I-42d", "property": "relaxed structure and ground state", "method": {"name": "revPBE+D3", "program": "dft", "in_general": "The crystal is relaxed with density functional theory in a plane-wave PAW code, using revPBE+D3, with spin. That is revPBE, a GGA functional, with the D3(BJ) correction for dispersion forces. DFT starts from a learned potential's guess (PET-MAD or PET-OMat) where that lies near the starting structure, and from the starting structure too where the guess goes far. A few collinear magnetic orders are tried wherever a moment survives, and the relaxation keeps the starting symmetry unless such an order lowers it. All this is at 0 K, for perfectly ordered crystals, without zero-point energy, spin–orbit coupling or a Hubbard U."}, "values": {"volume_Å3_per_atom": 17.8, "density_g_per_cm3": 3.61, "formation_energy_eV_per_atom": -0.787, "band_gap_eV": 2.01, "least_direct_gap_eV": 2.01, "magnetic_order": "none"}, "structure": {"cell": {"a": 5.239, "c": 10.377}, "sites": [["Cu", "4a", 0, 0, 0], ["Al", "4b", 0, 0, 0.5], ["S", "8d", 0.2548, 0.25, 0.125]], "relaxed_in": "revPBE+D3", "starting_structure": "a measured one from the Crystallography Open Database", "before_relaxation": {"space_group": "I-42d", "cell": {"a": 5.334, "c": 10.444}, "sites": [["Cu", "4a", 0, 0, 0], ["Al", "4b", 0, 0, 0.5], ["S", "8d", 0.268, 0.25, 0.125]]}}, "measured": ["Measured at an unlisted temperature: a = 5.334 Å and c = 10.444 Å (Brandt et al., Solid State Communications, 1973; COD 9009930). The relaxed volume is 4.2% smaller. In the measured cell, the relaxed fractional coordinates put every atom within 0.07 Å of its measured place."], "notes_on_the_results": {"notes": ["Relaxed CuAlS₂: space group I-42d, 8 atoms in the primitive cell, 17.80 Å³ per atom, 3.61 g/cm³", "Neighbours: Cu has 4 S at 2.28 Å [CuS₄ tetrahedron]. Al has 4 S at 2.25 Å [AlS₄ tetrahedron]. S has 2 Al at 2.25 Å and 2 Cu at 2.28 Å. The shortest Cu–Cu distance is 3.69 Å, Cu–Al 3.69 Å and Al–Al 3.69 Å.", "Formation energy: −0.787 eV per atom, from fcc Cu (space group Fm-3m), fcc Al (space group Fm-3m) and orthorhombic S₈ (space group Fddd).", "Magnetism: no moments survive from a start with parallel spins.", "Band gap (revPBE+D3): 2.01 eV, direct, at Γ."]}, "run_times": {"this_calculation": ["revPBE+D3 single point, 2 runs (8 atoms): 3 s (245 k-points) and 9 s (75 k-points, spin-polarised) on 4 vCPUs.", "revPBE+D3 relaxation (8 atoms, 75 k-points, 5 steps): 7 s on 4 vCPUs (AMD EPYC).", "revPBE+D3 single point with band energies, 2 runs (8 atoms, 75 k-points): 3 s (bands at 13 k-points) and 10 s (bands at 55 k-points) on 4 vCPUs.", "s-dftd3, D3 dispersion energies at several volumes (8 atoms): 1 s on 4 vCPUs (AMD EPYC).", "Together these used 2.2 vCPU-minutes."]}}